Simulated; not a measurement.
{"material": "amorphous Al₅₇Mg₃₃Si₁₀ oxide", "nominal_atomic_percent": {"Al": 23.9, "Mg": 13.84, "O": 58.07, "Si": 4.19}, "how_its_cells_were_made": "The learned potential PET-MAD-S 1.6 cooled 6 melts of about 100 atoms (starting temperature 3200 to 3500 K) at 70 to 77 K/ps, with its pressure corrected to DFT's, to 45% of their starting temperature, and then to 300 K in a few ps. VASP, in r²SCAN+rVV10 without spin, then relaxed each glass's atoms and volume at 0 K. Springs kept the hot anions from pairing. So fast a quench leaves more disorder than a real glass has, and the composition may really crystallise or unmix.", "cells": 6, "density": {"method": "The volume that VASP's r²SCAN+rVV10 gave after the learned potential's quench.", "known_error": "It was 4% from the measured density (root mean square) in 45 oxide glasses and dense films.", "g_per_cm3": 3.0}, "thermal_conductivity": {"method": "Calculated by the harmonic theory of Allen and Feldman, in r²SCAN+rVV10 without spin, by our plane-wave PAW DFT code. That relaxed each cell's atoms again at its volume, to 0.003 eV/Å, and found its force constants by perturbation theory, at 500 eV and Γ. They were interpolated to 4×4×4 wavevectors, with the long-ranged forces of the Born charges. A mode's diffusivity sums its couplings to the others by the heat flux, and we gave that sum's delta function a Gaussian's standard deviation of 1.4 to 1.5 meV, which is four spacings of the lower half of the modes. The modes have Bose–Einstein statistics, and the structure is frozen at every temperature. Anharmonicity, the long free paths of sound waves, any electrons' heat and a film's interfaces are left out.", "known_error": "It usually reads low, and it failed its check on films. For about 55 bulk oxide glasses at room temperature, it gave a median 0.8 of the measured value, and 0.65 to 1.1 for eight in ten. About a quarter of those were measured as diffusivities, which we multiplied by our own heat capacities. For 19 oxide and nitride films the median was 0.8 too, but that range was 0.5 to 1.6, and it predicted the changes between one laboratory's films no better than assuming none. In–Zn and In–Ga–Zn oxides read 0.45 to 0.75, and no oxide of Hf or Zr could be checked. Other temperatures are nearly unchecked, and the cold values can be much lower still, as Si₃N₄'s was at 100 K.", "numerical_tests": "In tests on three to fourteen oxide cells each, other k-points, a higher cutoff or HSE06 moved the value at 300 K by under 2%. Twice the atoms moved Al₂O₃'s by 2%, and SiO₂'s by −1 ± 8%. VASP's force constants, with our own sum, agreed within 3% in two cells.", "cautions": ["Some of these results are doubtful; see the notes after them."], "at_300_k_w_per_m_k": 1.39, "its_standard_error_over_the_cells": 0.01, "by_cell_at_300_k_w_per_m_k": {"1": 1.43, "2": 1.37, "3": 1.4, "4": 1.41, "5": 1.41, "6": 1.35}, "thermal_diffusivity_at_300_k_mm2_per_s": 0.572, "by_temperature_w_per_m_k": {"100 K": 0.575, "150 K": 0.889, "200 K": 1.12, "250 K": 1.28, "300 K": 1.39, "400 K": 1.54, "500 K": 1.62, "600 K": 1.67}, "notes_on_the_results": {"cautions": ["In cell 6, halving or doubling the Gaussian changes the value at 100 K by 10%."]}}, "minimum_thermal_conductivity": {"method": "Cahill and Pohl's formula, for comparison, with the speeds of sound from Voigt's averages of VASP's r²SCAN+rVV10 elastic constants. For those a learned potential proposed how the ions follow a strain.", "known_error": "For about 75 oxides and nitrides, the value at 300 K was a median 1.0 times the measured one, and 0.7 to 1.6 for eight in ten. Such cells' Young's moduli average about a fifth under the measured ones, so the speeds are probably a tenth low.", "longitudinal_and_transverse_speeds_km_per_s": [7.5, 4.16], "at_300_k_w_per_m_k": 1.4, "at_high_temperature_w_per_m_k": 1.8}, "thermodynamics": {"method": "Our harmonic sums over the same r²SCAN+rVV10 modes of our DFT code, at constant volume.", "known_error": "They weren't checked against measurements. They leave out anharmonicity, expansion, the glass transition and the configurational entropy.", "heat_capacity_j_per_g_k": {"100 K": 0.25, "150 K": 0.432, "200 K": 0.588, "250 K": 0.714, "300 K": 0.813, "400 K": 0.949, "500 K": 1.03, "600 K": 1.08}, "vibrational_entropy_at_300_k_j_per_k_and_mole_of_atoms": 14.1, "zero_point_energy_mev_per_atom": 87.9}, "vibrations": {"method": "Our sums over the same harmonic r²SCAN+rVV10 modes and Allen–Feldman diffusivities of our DFT code, with the cells pooled. A participation ratio is 1 where all atoms share a mode's energy equally.", "known_error": "They weren't checked against measurements. In four cells of various glasses, VASP's wavenumbers agreed within about 5 cm⁻¹ (root mean square). So small a cell describes the lowest band poorly, and overstates a localised mode's participation ratio.", "columns": ["per cent of the modes", "their mean diffusivity in mm²/s", "per cent of the conductivity at 300 K", "their mean participation ratio at Γ", "per cent of the infrared intensity at Γ, by the Born charges of every cell"], "by_wavenumber_per_cm": {"0 to 100": [2.7, 1.291, 9.0, 0.35, 0.5], "100 to 200": [12.1, 0.767, 23.5, 0.48, 2.9], "200 to 300": [15.5, 0.685, 25.0, 0.48, 5.6], "300 to 400": [15.2, 0.58, 18.5, 0.5, 9.9], "400 to 500": [13.2, 0.482, 11.6, 0.47, 13.2], "500 to 600": [10.8, 0.354, 5.9, 0.4, 13.4], "600 to 700": [9.6, 0.267, 3.2, 0.32, 14.4], "700 to 800": [7.6, 0.221, 1.7, 0.22, 14.2], "800 to 900": [6.5, 0.175, 0.9, 0.15, 12.8], "900 to 1000": [4.8, 0.199, 0.6, 0.12, 8.6], "1000 to 1100": [1.9, 0.154, 0.1, 0.06, 4.0], "1100 to 1200": [0.2, 0.077, 0.0, 0.03, 0.6]}}, "dielectric_response": {"method": "Perturbation theory in r²SCAN+rVV10 by our DFT code, on a shifted 2×2×2 mesh, with the ions' part from the harmonic modes at Γ. One soft mode can dominate that part in a cell, so these are medians over every cell.", "known_error": "These weren't themselves checked against measurements. In 356 oxide cells both constants were a median 2% above those of a method in VASP, whose static constant erred by about 25% against measured oxides. That one was 1.6 to 1.8 times too high for five of nine films with much La or Zr, and only 0.4 to 0.6 of the four highest measured constants, those of Nb₂O₅, SrTa₂O₆, LaLuO₃ and a bismuth borate.", "electronic_dielectric_constant": 2.74, "static_dielectric_constant": 8.52, "mean_born_charges_e": {"Al": 2.66, "Mg": 2.03, "O": -1.8, "Si": 3.08}}, "run_times": ["r²SCAN+rVV10 relaxation, perturbation theory with a field and Allen–Feldman sums in our DFT code, 6 runs (100 to 103 atoms): 357 to 425 s each on 16 vCPUs (AMD EPYC)."]}